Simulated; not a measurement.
{"formula": "Ag5BS4", "space_group": "Pmmn", "property": "relaxed structure and formation energy", "method": {"name": "r²SCAN", "program": "dft", "known_error": "On compounds other than oxides and halides in our tests, it missed measured formation enthalpies by 0.06 eV per atom and volumes by 1.6% on average. Its competing phases and elements may have used any of our builds. Put on one zero, their energies agreed within 0.13 meV per atom in nine of ten, but about one magnetic run in fifty ended in another state."}, "notes": ["A learned potential took the relaxation's first steps, and DFT finished it. No distortion of lower symmetry was looked for, except any that an order of spins or orbitals brings, so the crystal may be unstable against one.", "The hull is built from a list of measured and predicted phases of these elements, in the same method. Most of those were relaxed by a learned potential and then loosely by DFT, which in a few left the potential's cell as it was.", "In our tests the cohesive energies of 22 transition metals missed by 0.4 eV per atom on average, and a compound carries its elements' errors in proportion.", "A label such as Ag1 counts that element's sites, in the structure's order.", "The formation energy is relative to fcc Ag, α-rhombohedral B and orthorhombic S₈.", "r²SCAN puts Cu's and Ag's filled d levels too high, so such a compound's gap is typically 0.6 to 1.1 eV too narrow, and can close."], "caution": "Some of these results are doubtful; see the notes after them.", "structure": {"origin_choice": 2, "cell": {"a": 7.204, "b": 9.196, "c": 5.579}, "sites": [["Ag", "2a", 0.25, 0.25, 0.0794], ["Ag", "8g", 0.0472, 0.0813, 0.7173], ["B", "2b", 0.25, 0.75, 0.7939], ["S", "4e", 0.25, 0.578, 0.9928], ["S", "4f", 0.5167, 0.25, 0.3828]], "relaxed_in": "r²SCAN", "before_relaxation": {"source": "a calculated one from the Alexandria database", "space_group": "Pmmn", "origin_choice": 2, "cell": {"a": 7.265, "b": 9.403, "c": 5.586}, "sites": [["Ag", "2a", 0.25, 0.25, 0.0923], ["Ag", "8g", 0.0461, 0.0812, 0.7222], ["B", "2b", 0.25, 0.75, 0.7848], ["S", "4e", 0.25, 0.5817, 0.9835], ["S", "4f", 0.518, 0.25, 0.3905]]}}, "values": {"formation_energy_eV_per_atom": -0.201, "energy_above_hull_meV_per_atom": 26, "cohesive_energy_eV_per_atom": 3.44, "band_gap_eV": 0.0, "states_at_fermi_level_per_eV_per_atom": 0.013, "unenhanced_sommerfeld_coefficient_mJ_per_K2_per_mol_of_atoms": 0.03, "density_g_per_cm3": 6.1, "volume_Å3_per_atom": 18.48, "magnetic_order": "none", "dimensions_of_bonding": 3, "is_polar": false, "nearest_neighbours_Å": {"B–S": 1.93, "Ag–S": 2.47}, "neighbours": {"Ag1": "4 S (2 at 2.56 and 2 at 3.06 Å, the nearest two 97° apart) and 4 Ag at 2.94 Å", "Ag2": "4 S (3 at 2.47 to 2.68 and 1 at 3.11 Å) and 4 Ag at 2.92 to 3.10 Å", "B": "4 S (2 at 1.93 and 2 at 1.95 Å)", "S1": "1 B at 1.93 Å and 5 Ag (2 at 2.58, 2 at 2.68 and 1 at 3.06 Å)", "S2": "1 B at 1.95 Å and 5 Ag (2 at 2.47, 1 at 2.56 and 2 at 3.11 Å)"}, "shortest_distances_of_other_pairs_Å": {"Ag–B": 3.41}, "lowest_mixture_of_other_formulas": [{"formula": "Ag9BS6", "space_group": "P1", "share_of_atoms": 0.533, "formation_energy_eV_per_atom": -0.19, "structure_is_by_analogy": true}, {"formula": "Ag3BS3", "space_group": "C2/c", "share_of_atoms": 0.467, "formation_energy_eV_per_atom": -0.27, "structure_is_by_analogy": true}], "energy_above_that_mixture_meV_per_atom": 26}, "notes_on_the_results": {"notes": ["The states at the Fermi level are averaged over about 0.1 eV. The mesh of k-points doesn't resolve so few, so they and the Sommerfeld coefficient are only rough.", "Through its 4 S, Ag1 shares edges with 4 Ag, and corners with 8 Ag (Ag–S–Ag 62 to 111°) and 4 B. Through its 4 S, Ag2 shares edges with 3 Ag and 1 B, and corners with 10 Ag (Ag–S–Ag 62 to 158°) and 2 B. Through its 4 S, B shares edges with 4 Ag, and corners with 12 Ag.", "Another structure of this formula, one from the Materials Project in space group F-43m, lies 213 meV per atom above the crystal.", "No lower state came from starting with parallel spins.", "Any gap is under 0.05 eV, as the valence and conduction bands touch or nearly do."]}, "run_times": {"relaxation_and_ground_state": ["The learned potential PET-MAD, first guess at the structure, which DFT may not use (20 atoms): 12 s on 4 vCPUs (AMD EPYC).", "r²SCAN single point, 2 runs (20 atoms): 25 s (90 k-points, light settings) and 32 s (24 k-points, spin-polarised) on 4 vCPUs (AMD EPYC).", "r²SCAN single point, 3 runs (20 atoms): from 11 s (90 k-points, spin-polarised, light settings) to 15 s (240 k-points) on 16 vCPUs (AMD EPYC), summing to 41 s.", "r²SCAN relaxation (20 atoms, 96 k-points, 6 steps): 21 s on 16 vCPUs (AMD EPYC).", "r²SCAN single point with band energies, 4 runs (20 atoms, 120 k-points): from 12 s (bands at 14 k-points) to 34 s (bands at 370 k-points) on 16 vCPUs (AMD EPYC), summing to 89 s.", "Together these used 45 vCPU-minutes."]}}